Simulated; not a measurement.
{"material": "amorphous SiO₂/largely crystalline HfO₂ with an oxide layer of 75% Eu and 25% La", "family": "dipole layers between amorphous silica and largely crystalline hafnia", "design": {"dopant": "Eu", "codopant": "La", "share": 25}, "added_cations_1e14_per_cm2": {"Eu": 5.44, "La": 1.81}, "method": "Learned potentials made this structure. NEP89 quenched the two films, and PET-MAD relaxed them, and then, with every mass set to 25 u, melted the middle of the stack at 5000 K, held it at 3200 K for 4.5 ps, cooled it to 1400 K in 9 ps and then to 100 K, and relaxed it. r²SCAN in VASP at 420 eV (PAW, Γ point, dipole correction) then relaxed it for up to 12 steps, towards 0.12 eV/Å. Atoms tagged 0 stayed where the potentials put them, and those tagged 2 moved as one body. A threshold shift is the vacuum step of a blank, which is the same stack with a layer of HfO₂, less this stack's. The learned potential is poor for open 4f shells, so it melted Y in place of Eu, and only the DFT relaxation tells the two apart. There Eu is trivalent, with its 4f electrons held in the core, so their levels are left out of the gap. Our DFT code has no PAW file of Eu, Gd or Yb with 4f in the core, so VASP calculated these cells. The undoped ones are our DFT code's.", "check_against_measurements": "This method missed its check: for six elements, differences between mean shifts were 0.32 V off, where 0.25 was allowed and predicting no change gives 0.44. That supports a large change's direction, and not its size. The other quantities are unchecked. No measured shift was compared for Eu.", "limits": "There is no silicon channel, gate metal or fixed charge, and the layer was put at the interface by hand. The potentials have no explicit long-range electrostatics. PET-MAD's energies favour large dipoles more than r²SCAN's do, so it probably exaggerates differences between layers. The slab's free faces can set its gap. The melt's height is fixed by an assumed volume for each oxide, which the added thickness mostly repeats.", "note": "This is one small glass. Its step scatters from glass to glass by 0.6 to 1.2 V, depending on the layer, so only the mean of many is a prediction. A state's shares are of its weight inside VASP's PAW spheres, and another division would give other shares.", "zero_of_the_shifts": "The blank only adds HfO₂ to HfO₂, which should shift nothing, yet its vacuum step lies 0.26 ± 0.05 V from that of the stack with no layer, for an unknown cause. So the zero of these shifts is unsure by about that much, and those from the blank were mostly more negative than the measured ones.", "threshold_shift_of_all_cells_V": {"mean": -0.453, "standard_error": 0.068, "cells": 128, "mean_from_the_stack_with_no_layer": -0.188}, "r2SCAN": {"vacuum_step_hafnia_less_silica_eV": -0.521, "slab_gap_eV": 4.103, "highest_filled_state_shares": {"Si": 0.0, "O": 0.91, "Hf": 0.08, "La": 0.01, "Eu": 0.0}, "lowest_empty_state_shares": {"Si": 0.03, "O": 0.21, "Hf": 0.44, "La": 0.01, "Eu": 0.32}, "threshold_shift_V": -1.105, "largest_force_left_eV_per_angstrom": 0.245, "dopants": {"Eu": {"effective_coordination_number": 4.93, "oxygen_bond_angstrom": 2.298, "share_of_its_oxygens_on_Si": 0.5, "share_of_its_oxygens_on_Hf": 0.5}, "La": {"effective_coordination_number": 5.59, "oxygen_bond_angstrom": 2.43, "share_of_its_oxygens_on_Si": 0.58, "share_of_its_oxygens_on_Hf": 0.5}}, "Si_O_Si_bridges": 41, "oxygens_on_one_Si": 14, "O_O_bonds": 0}, "structure_from_the_learned_potentials": {"cell_angstrom": [10.5, 10.5, 29.0], "elements": "Si Si O O Si O O Si O Si Si Si O O O O Si Si O O O O Si O O O O O Si O Si O O O O O Si O Si O Si O O O O O O O O O Si O Si Si Si Si O Si O O O O O Si Si O O O O O O Si O O O O O O Hf O O O O O Hf O O Hf O Hf O O Hf O O O Hf Hf O Hf Hf O O Hf O O O O Hf Hf O Hf Hf Hf O O O O Hf O O O O O O O Hf O Hf Hf O O Hf O O O O Hf Hf Hf O Hf O O La O O O O O Eu Eu O O La O O Eu Eu O Eu Eu O O", "tags": "10011110111001011101001010100101101010011100011111101000111000010011101011221221211222222111112112122221121222212121111222111111212221212121112211111111111111111111", "positions_angstrom": [[9.117, 2.341, 11.331], [10.06, 7.42, 6.114], [2.42, 7.739, 7.253], [3.676, 8.074, 9.592], [8.457, 3.811, 17.271], [0.646, 3.58, 9.19], [6.187, 8.29, 10.62], [6.4, 3.985, 6.661], [5.49, 2.362, 10.391], [1.126, 6.05, 12.547], [1.711, 0.422, 14.567], [7.18, 6.887, 5.808], [9.618, 8.591, 7.166], [1.968, 4.893, 13.322], [2.889, 2.609, 8.177], [0.528, 9.495, 9.672], [0.069, 4.556, 10.314], [7.855, 4.256, 9.43], [6.654, 5.325, 5.718], [8.592, 3.744, 15.626], [2.307, 5.9, 5.457], [6.117, 7.909, 5.077], [4.644, 8.822, 10.657], [0.992, 3.598, 6.651], [4.102, 4.419, 9.805], [8.722, 7.001, 5.248], [8.398, 8.794, 11.816], [6.251, 1.048, 8.224], [8.091, 9.01, 7.531], [9.146, 5.198, 9.782], [3.432, 8.661, 8.103], [1.863, 0.762, 10.491], [9.545, 4.905, 17.833], [0.709, 1.144, 8.098], [10.227, 3.541, 11.571], [4.889, 4.062, 7.23], [7.498, 9.284, 10.588], [2.571, 5.163, 7.931], [4.986, 8.916, 5.702], [10.11, 5.932, 13.181], [1.544, 0.099, 9.002], [4.936, 5.734, 16.117], [0.806, 8.001, 5.21], [0.138, 6.085, 6.875], [6.625, 2.439, 6.08], [0.886, 1.633, 13.835], [8.291, 2.776, 9.991], [8.359, 2.498, 18.264], [7.05, 0.343, 10.769], [6.637, 4.738, 10.399], [3.056, 8.374, 13.347], [2.778, 10.134, 8.095], [0.579, 10.379, 11.09], [1.266, 2.675, 7.986], [3.678, 4.028, 8.297], [6.469, 0.862, 6.6], [4.15, 8.538, 12.148], [5.261, 3.906, 10.797], [8.407, 2.316, 12.783], [7.447, 4.266, 7.86], [7.717, 10.283, 6.544], [4.834, 8.659, 7.309], [3.55, 8.438, 5.016], [5.86, 0.926, 9.813], [1.484, 5.181, 6.705], [7.299, 7.582, 7.294], [9.772, 0.896, 11.118], [8.082, 9.292, 9.098], [6.788, 5.431, 13.745], [5.354, 0.035, 5.675], [4.67, 10.36, 10.107], [2.321, 7.546, 5.638], [1.867, 7.459, 12.718], [7.147, 9.938, 18.395], [3.635, 4.336, 23.933], [6.08, 7.831, 23.981], [0.492, 2.221, 18.248], [6.4, 6.079, 22.169], [7.517, 0.831, 22.449], [0.547, 9.662, 12.472], [3.679, 6.076, 21.973], [7.434, 7.873, 20.344], [6.722, 7.382, 17.425], [8.934, 9.578, 21.972], [7.518, 4.33, 22.455], [8.888, 7.831, 23.93], [3.634, 0.832, 23.924], [2.269, 7.828, 22.45], [6.075, 0.826, 23.974], [3.187, 6.162, 19.778], [4.763, 5.433, 18.742], [1.176, 4.104, 15.971], [7.65, 9.258, 16.526], [1.964, 5.932, 18.283], [8.882, 0.833, 23.925], [3.142, 3.166, 17.974], [8.846, 9.28, 19.604], [10.182, 6.078, 23.558], [2.996, 9.302, 17.915], [2.269, 4.33, 22.455], [4.934, 9.576, 23.552], [6.399, 2.581, 22.166], [1.154, 9.579, 22.171], [1.225, 4.089, 17.875], [6.972, 4.509, 17.418], [6.079, 4.326, 23.984], [2.687, 4.248, 20.371], [8.928, 2.584, 21.972], [4.931, 6.077, 23.56], [2.265, 0.831, 22.453], [3.678, 2.587, 21.974], [9.516, 5.742, 19.937], [7.52, 7.828, 22.454], [6.543, 1.307, 18.842], [1.15, 6.078, 22.164], [2.458, 0.797, 20.26], [2.363, 7.92, 20.397], [10.266, 0.229, 19.726], [9.692, 2.136, 19.852], [8.886, 4.336, 23.93], [3.682, 9.576, 21.968], [1.148, 2.579, 22.163], [5.737, 1.836, 17.0], [5.461, 3.027, 19.258], [7.878, 0.995, 20.351], [0.018, 4.045, 20.068], [3.648, 2.448, 19.864], [5.467, 9.542, 16.067], [10.181, 9.578, 23.56], [6.407, 6.555, 19.212], [0.83, 7.826, 23.98], [0.825, 0.831, 23.982], [4.931, 2.579, 23.559], [4.982, 4.028, 12.362], [0.829, 4.327, 23.981], [7.64, 5.085, 20.013], [3.638, 7.83, 23.923], [3.606, 9.501, 19.816], [10.18, 2.579, 23.557], [4.774, 0.872, 15.517], [4.736, 7.794, 19.413], [4.964, 3.863, 17.278], [6.405, 9.577, 22.161], [8.928, 6.081, 21.972], [0.93, 10.463, 17.615], [4.788, 3.359, 15.227], [0.992, 5.714, 10.934], [0.536, 10.082, 15.308], [5.647, 1.136, 13.847], [4.896, 0.589, 19.71], [8.174, 6.885, 12.878], [0.176, 3.678, 14.208], [2.781, 9.896, 13.823], [9.386, 9.173, 17.591], [9.211, 10.451, 13.662], [2.744, 1.0, 15.711], [8.031, 7.869, 14.854], [4.332, 7.864, 16.776], [6.559, 3.022, 13.792], [8.029, 0.331, 15.508], [7.182, 5.973, 15.777], [4.058, 5.172, 14.134], [3.678, 7.482, 14.561], [9.981, 7.617, 19.677]]}, "structure_after_r2SCAN": {"cell_angstrom": [10.5, 10.5, 29.0], "elements": "Si Si O O Si O O Si O Si Si Si O O O O Si Si O O O O Si O O O O O Si O Si O O O O O Si O Si O Si O O O O O O O O O Si O Si Si Si Si O Si O O O O O Si Si O O O O O O Si O O O O O O Hf O O O O O Hf O O Hf O Hf O O Hf O O O Hf Hf O Hf Hf O O Hf O O O O Hf Hf O Hf Hf Hf O O O O Hf O O O O O O O Hf O Hf Hf O O Hf O O O O Hf Hf Hf O Hf O O La O O O O O Eu Eu O O La O O Eu Eu O Eu Eu O O", "tags": "10011110111001011101001010100101101010011100011111101000111000010011101011221221211222222111112112122221121222212121111222111111212221212121112211111111111111111111", "positions_angstrom": [[9.115, 2.326, 11.323], [10.06, 7.42, 6.114], [2.42, 7.739, 7.253], [3.684, 8.064, 9.586], [8.336, 3.813, 17.296], [0.639, 3.588, 9.172], [6.188, 8.306, 10.637], [6.4, 3.985, 6.661], [5.446, 2.38, 10.318], [1.055, 6.079, 12.516], [1.651, 0.398, 14.553], [7.18, 6.887, 5.808], [9.618, 8.591, 7.166], [1.856, 4.909, 13.312], [2.889, 2.609, 8.177], [0.523, 9.474, 9.654], [0.055, 4.561, 10.297], [7.837, 4.251, 9.437], [6.654, 5.325, 5.718], [8.452, 3.759, 15.637], [2.307, 5.9, 5.457], [6.117, 7.909, 5.077], [4.635, 8.824, 10.66], [0.992, 3.598, 6.651], [4.091, 4.45, 9.798], [8.722, 7.001, 5.248], [8.403, 8.855, 11.787], [6.251, 1.048, 8.224], [8.091, 9.01, 7.531], [9.128, 5.197, 9.769], [3.432, 8.661, 8.103], [1.848, 0.74, 10.493], [9.426, 4.924, 17.821], [0.709, 1.144, 8.098], [10.222, 3.531, 11.541], [4.889, 4.062, 7.23], [7.484, 9.327, 10.578], [2.571, 5.163, 7.931], [4.986, 8.916, 5.702], [10.018, 6.002, 13.099], [1.536, 0.09, 9.001], [4.86, 5.712, 16.141], [0.806, 8.001, 5.21], [0.138, 6.085, 6.875], [6.625, 2.439, 6.08], [0.826, 1.593, 13.804], [8.264, 2.771, 10.0], [8.254, 2.503, 18.279], [7.021, 0.375, 10.764], [6.617, 4.741, 10.403], [3.024, 8.387, 13.328], [2.778, 10.134, 8.095], [0.553, 10.355, 11.079], [1.266, 2.675, 7.986], [3.678, 4.028, 8.297], [6.469, 0.862, 6.6], [4.142, 8.555, 12.149], [5.236, 3.904, 10.792], [8.428, 2.298, 12.787], [7.447, 4.266, 7.86], [7.717, 10.283, 6.544], [4.834, 8.659, 7.309], [3.55, 8.438, 5.016], [5.831, 0.937, 9.8], [1.484, 5.181, 6.705], [7.299, 7.582, 7.294], [9.76, 0.886, 11.069], [8.063, 9.311, 9.088], [6.605, 5.482, 13.752], [5.354, 0.035, 5.675], [4.656, 10.355, 10.091], [2.321, 7.546, 5.638], [1.864, 7.454, 12.671], [7.043, 9.991, 18.374], [3.524, 4.343, 23.906], [5.969, 7.837, 23.954], [0.379, 2.238, 18.262], [6.289, 6.085, 22.142], [7.406, 0.838, 22.422], [0.516, 9.631, 12.454], [3.568, 6.082, 21.945], [7.301, 7.905, 20.331], [6.625, 7.432, 17.445], [8.822, 9.585, 21.945], [7.406, 4.336, 22.428], [8.776, 7.838, 23.902], [3.523, 0.838, 23.897], [2.157, 7.834, 22.423], [5.964, 0.833, 23.946], [3.075, 6.167, 19.772], [4.651, 5.465, 18.738], [1.075, 4.091, 15.995], [7.527, 9.333, 16.509], [1.828, 5.932, 18.306], [8.77, 0.84, 23.898], [3.036, 3.172, 17.977], [8.71, 9.292, 19.579], [10.07, 6.085, 23.531], [2.861, 9.355, 17.931], [2.157, 4.337, 22.428], [4.822, 9.583, 23.525], [6.288, 2.588, 22.139], [1.042, 9.586, 22.144], [1.132, 4.093, 17.896], [6.854, 4.506, 17.451], [5.968, 4.332, 23.957], [2.574, 4.253, 20.353], [8.816, 2.591, 21.945], [4.82, 6.084, 23.533], [2.154, 0.837, 22.426], [3.567, 2.593, 21.947], [9.401, 5.756, 19.923], [7.409, 7.835, 22.427], [6.424, 1.335, 18.863], [1.038, 6.085, 22.136], [2.336, 0.803, 20.251], [2.261, 7.924, 20.384], [10.128, 0.231, 19.704], [9.581, 2.14, 19.854], [8.774, 4.343, 23.903], [3.57, 9.583, 21.941], [1.037, 2.586, 22.136], [5.69, 1.875, 17.013], [5.333, 3.043, 19.27], [7.764, 1.009, 20.345], [-0.111, 4.055, 20.057], [3.529, 2.443, 19.858], [5.391, 9.619, 16.09], [10.069, 9.585, 23.532], [6.287, 6.589, 19.222], [0.719, 7.833, 23.953], [0.713, 0.837, 23.955], [4.819, 2.586, 23.532], [4.954, 3.971, 12.353], [0.717, 4.333, 23.953], [7.526, 5.123, 19.992], [3.526, 7.836, 23.896], [3.487, 9.514, 19.818], [10.068, 2.586, 23.53], [4.67, 0.938, 15.55], [4.621, 7.822, 19.411], [4.864, 3.886, 17.303], [6.293, 9.584, 22.134], [8.816, 6.088, 21.945], [0.798, 10.466, 17.61], [4.668, 3.313, 15.269], [0.972, 5.727, 10.901], [0.488, 10.031, 15.28], [5.546, 1.134, 13.881], [4.765, 0.602, 19.674], [8.024, 6.921, 12.807], [0.086, 3.658, 14.184], [2.726, 9.905, 13.792], [9.253, 9.184, 17.576], [9.17, 10.405, 13.667], [2.646, 1.0, 15.712], [7.926, 7.973, 14.803], [4.223, 7.898, 16.8], [6.579, 2.996, 13.879], [8.034, 0.395, 15.519], [7.159, 6.014, 15.796], [4.011, 5.166, 14.107], [3.631, 7.505, 14.55], [9.833, 7.629, 19.65]]}, "run_times": ["melt and quench of 2 cells with the learned potential PET-MAD, 64 runs (164 atoms): 1,841 to 7,386 s each on 4 vCPUs (AMD EPYC, Intel Xeon).", "r²SCAN relaxation in VASP, 128 runs (164 atoms): 1,684 to 7,032 s each on 16 vCPUs (AMD EPYC, Intel Xeon).", "HSE06 single point in VASP, 4 runs (164 atoms): 1,469 to 5,395 s each on 16 vCPUs (AMD EPYC, Intel Xeon)."]}